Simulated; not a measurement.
{"pair": "Ru–Bi", "atomic_numbers": [44, 83], "series": ["Short-range repulsion between Ru and another atom", "Short-range repulsion between Bi and another atom"], "about": "The energy of two neutral atoms as they're pushed together, over that of the separate atoms in the same method. It sets how an ion scatters and slows in plasma etching, sputtering and implantation. Each value is that of the lowest electronic state found with the nuclei at rest. A real collision can be too fast to stay in that state, and can eject electrons, and in a solid the neighbours change the last few eV.", "method": "All-electron calculations in PySCF, spin-unrestricted, with scalar relativity (spin-free X2C), Gaussian nuclei, density fitting and no spin–orbit coupling. The basis is Dyall's uncontracted all-electron triple-zeta one, to which we added even-tempered diffuse functions, and d and f functions in its gaps. It has no counterpoise correction. Of the functionals, r²SCAN is the main one, and only ωB97M-V has a term for dispersion.", "search": "At each distance r²SCAN searched the spins and the numbers of filled σ, π, δ and φ orbitals, in the like double-zeta basis, with real orbitals and the symmetry C2v. It moved one electron at a time, tried the neighbouring distances' configurations and orbitals, and tried opposite spins on the two atoms. The other methods ranked up to twelve of its configurations within 2 eV of its lowest, in that basis. Its own lowest few and each of theirs were then run in the triple-zeta basis, where each method gives its lowest. They all start from r²SCAN's orbitals, so they can miss a state that it puts higher or lacks, as where Hartree–Fock would part the two spins further, or slide into another of the same symmetry. No solution's stability was tested, so one may be a saddle point, and too high. For each free atom, up to eight within 2 eV were run in every method. A d-block atom was also run from every high-spin filling of its s and d orbitals, and of their hybrids. Under about 100 eV, Hartree–Fock then made a like search of its own for the pair, and gives the lower of its two results. MP2 and CCSD(T) weren't run on that search's states.", "correlated_methods": "CCSD(T) is unrestricted MP2 in the triple-zeta basis, plus the difference between CCSD(T) and MP2 in the double-zeta one, without its highest empty orbitals. For the pair it's the lowest over the configurations that are lowest in r²SCAN, ωB97M-V or MP2. A run with an amplitude over 0.6 has broken down, and isn't counted, for the pair or for an atom. CCSD(T) also needs the same Hartree–Fock determinant in both bases. So under 100 eV it isn't given where a jump in the difference between their MP2 correlation energies suggests otherwise, as at about 0.2% of points. MP2 and CCSD(T) correlate the outer 29 of the 127 electrons, and are given only at distances where a gap still lies between those and the rest. In MP2 tests of four heavy pairs that freeze shallow shells, that raised the repulsion by up to 4% at 20 to 110 eV, and by up to 16% at a few eV.", "formulas": "ZBL, Kr–C and Molière aren't calculations of this pair. They're the general screened Coulomb formulas that simulators of sputtering and implantation use, with the last two on Firsov's screening length, as in SDTrimSP's manual (Mutzke et al., report IPP 2019-02).", "numerical_checks": "A sample of 89 pairs was searched again, about twice as widely. Atoms with open d shells are the hardest to search, and there is one such atom in 39 of those pairs, and two in 14. Of the sample's 1845 distances, the second search was over 0.05 eV lower at 5 (at worst by 0.08 eV, for Mg–La at 2.2 Å, or 4% of its energy of 2.11 eV), and the first at 4 (at worst by 0.12 eV, for Br–Zr at 2 Å, or 7.1% of its energy of -1.67 eV). At 24 test geometries of 12 pairs, a much finer grid, exact integrals on the same density, and dropping fewer nearly dependent functions each moved r²SCAN's repulsion by at most 0.004 eV, and at most 0.7%.", "lab_check": "This sort of pair hasn't been checked against measurements, which we have only for pairs of noble gases. Pairs of noble gases missed our check against 26 curves of 14 pairs, which were fitted to the scattering of fast beams between 1954 and 1974, and mostly come from one review (Leonas, Sov. Phys. Usp. 15, 266 (1973)). At the middles of those curves, from 0.4 to 78 eV, r²SCAN's closest approach is off by a mean 5.4% (the mark was 5%, the signed mean is +3.7% and the worst 13%), CCSD(T)'s by 5.4% and the ZBL formula's by 9.7%. In its changes between pairs, of a mean 0.61 Å, r²SCAN is off by 21% (the mark was a third), with the right sign in 219 of the 222 over 0.1 Å.", "doubts": ["All the methods lack spin–orbit coupling, which is strong in Bi. In rough tests of six pairs with W, Pt, Pb or Bi (smeared r²SCAN without spin, in the double-zeta basis), it raised the repulsion by 8 to 48% at 2 to 5 eV, and moved it by up to 5% near 35 eV, and by at most 0.6% over 200 eV. So the last few eV are probably too low, and the free atom's spin needn't be the real one's.", "Some of these results are doubtful; see the notes after them."], "free_atoms_in_r²SCAN": {"Ru": {"spin": 4, "highest_filled_level_eV": -4.29}, "Bi": {"spin": 3, "highest_filled_level_eV": -5.56}}, "energies_eV": [{"distance_Å": 0.4, "r²SCAN": 8186.9, "LDA": 8162.8, "PBE0": 8180.6, "ωB97M-V": 8185.5, "Hartree–Fock": 8201.2, "ZBL": 8852.7, "Kr–C": 7701.4, "Molière": 9323.3}, {"distance_Å": 0.45, "r²SCAN": 5724.2, "LDA": 5704.7, "PBE0": 5719.7, "ωB97M-V": 5723.5, "Hartree–Fock": 5736.8, "ZBL": 6238.6, "Kr–C": 5358.1, "Molière": 6739.4}, {"distance_Å": 0.5, "r²SCAN": 4127.9, "LDA": 4111.6, "PBE0": 4124.5, "ωB97M-V": 4127.6, "Hartree–Fock": 4139.7, "ZBL": 4497.6, "Kr–C": 3812.5, "Molière": 4945.0}, {"distance_Å": 0.6, "r²SCAN": 2304.0, "LDA": 2291.0, "PBE0": 2301.5, "ωB97M-V": 2303.7, "Hartree–Fock": 2314.7, "ZBL": 2464.1, "Kr–C": 2035.7, "Molière": 2748.9}, {"distance_Å": 0.7, "r²SCAN": 1338.2, "LDA": 1327.4, "PBE0": 1336.0, "ωB97M-V": 1337.8, "Hartree–Fock": 1347.1, "ZBL": 1423.3, "Kr–C": 1146.2, "Molière": 1574.6}, {"distance_Å": 0.8, "r²SCAN": 794.2, "LDA": 785.8, "PBE0": 792.6, "ωB97M-V": 793.9, "Hartree–Fock": 801.7, "ZBL": 855.3, "Kr–C": 670.1, "Molière": 921.3}, {"distance_Å": 0.9, "r²SCAN": 489.6, "LDA": 483.0, "PBE0": 488.6, "ωB97M-V": 489.5, "Hartree–Fock": 496.4, "ZBL": 530.5, "Kr–C": 402.4, "Molière": 547.7}, {"distance_Å": 1.0, "r²SCAN": 311.8, "LDA": 306.6, "PBE0": 311.3, "ωB97M-V": 312.1, "Hartree–Fock": 318.1, "MP2": 311.6, "CCSD(T)": 313.2, "ZBL": 337.9, "Kr–C": 246.5, "Molière": 329.7}, {"distance_Å": 1.1, "r²SCAN": 203.0, "LDA": 198.4, "PBE0": 202.6, "ωB97M-V": 203.2, "Hartree–Fock": 209.1, "MP2": 202.6, "CCSD(T)": 204.2, "ZBL": 220.4, "Kr–C": 153.2, "Molière": 200.4}, {"distance_Å": 1.2, "r²SCAN": 133.5, "LDA": 129.4, "PBE0": 133.3, "ωB97M-V": 133.6, "Hartree–Fock": 139.5, "MP2": 132.8, "CCSD(T)": 134.5, "ZBL": 146.8, "Kr–C": 96.28, "Molière": 122.9}, {"distance_Å": 1.3, "r²SCAN": 88.17, "LDA": 84.07, "PBE0": 88.01, "ωB97M-V": 88.23, "Hartree–Fock": 94.0, "MP2": 87.07, "CCSD(T)": 88.73, "ZBL": 99.67, "Kr–C": 61.04, "Molière": 75.87}, {"distance_Å": 1.4, "r²SCAN": 57.6, "LDA": 53.73, "PBE0": 57.53, "ωB97M-V": 57.78, "Hartree–Fock": 63.89, "MP2": 56.05, "CCSD(T)": 57.77, "ZBL": 68.85, "Kr–C": 38.97, "Molière": 47.12}, {"distance_Å": 1.5, "r²SCAN": 36.99, "LDA": 33.48, "PBE0": 36.97, "ωB97M-V": 37.11, "Hartree–Fock": 43.19, "MP2": 34.98, "ZBL": 48.31, "Kr–C": 25.03, "Molière": 29.41}, {"distance_Å": 1.6, "r²SCAN": 23.39, "LDA": 20.13, "PBE0": 23.37, "ωB97M-V": 23.38, "Hartree–Fock": 29.06, "MP2": 21.45, "ZBL": 34.38, "Kr–C": 16.15, "Molière": 18.44}, {"distance_Å": 1.8, "r²SCAN": 8.087, "LDA": 5.361, "PBE0": 8.224, "ωB97M-V": 8.258, "Hartree–Fock": 12.99, "MP2": 6.337, "CCSD(T)": 7.744, "ZBL": 18.05, "Kr–C": 6.808, "Molière": 7.333}, {"distance_Å": 2.0, "r²SCAN": 1.381, "LDA": -0.996, "PBE0": 1.609, "ωB97M-V": 1.615, "Hartree–Fock": 5.508, "MP2": 0.028, "CCSD(T)": 1.324, "ZBL": 9.843, "Kr–C": 2.907, "Molière": 2.952}, {"distance_Å": 2.2, "r²SCAN": -1.125, "LDA": -3.239, "PBE0": -0.861, "ωB97M-V": -0.873, "Hartree–Fock": 2.134, "MP2": -3.046, "CCSD(T)": -1.127, "ZBL": 5.525, "Kr–C": 1.254, "Molière": 1.201}, {"distance_Å": 2.4, "r²SCAN": -1.871, "LDA": -3.638, "PBE0": -1.639, "ωB97M-V": -1.7, "Hartree–Fock": 0.634, "MP2": -1.457, "CCSD(T)": -1.786, "ZBL": 3.168, "Kr–C": 0.545, "Molière": 0.492}], "closest_approach": {"about": "The turning point of a head-on collision with that energy in the centre-of-mass frame, by interpolating each method's energies.", "values": [{"energy_eV": 1, "distance_Å": {"r²SCAN": 2.021, "LDA": 1.914, "PBE0": 2.034, "ωB97M-V": 2.034, "Hartree–Fock": 2.33, "MP2": 1.958, "CCSD(T)": 2.018, "ZBL": 2.832, "Kr–C": 2.254, "Molière": 2.241}, "formulas'_errors_in_%_of_r²SCAN's_distance": {"ZBL": 40.2, "Kr–C": 11.6, "Molière": 10.9}, "of_the_methods_but_Hartree–Fock": {"spread_in_%_of_r²SCAN's_distance": 6.0, "against_ZBL": "all stop the atoms closer together"}}, {"energy_eV": 3, "distance_Å": {"r²SCAN": 1.931, "LDA": 1.855, "PBE0": 1.939, "ωB97M-V": 1.939, "Hartree–Fock": 2.132, "MP2": 1.887, "CCSD(T)": 1.927, "ZBL": 2.42, "Kr–C": 1.993, "Molière": 1.996}, "formulas'_errors_in_%_of_r²SCAN's_distance": {"ZBL": 25.3, "Kr–C": 3.2, "Molière": 3.4}, "of_the_methods_but_Hartree–Fock": {"spread_in_%_of_r²SCAN's_distance": 4.4, "against_ZBL": "all stop the atoms closer together"}}, {"energy_eV": 10, "distance_Å": {"r²SCAN": 1.764, "LDA": 1.717, "PBE0": 1.766, "ωB97M-V": 1.767, "Hartree–Fock": 1.863, "MP2": 1.733, "ZBL": 1.995, "Kr–C": 1.711, "Molière": 1.732}, "formulas'_errors_in_%_of_r²SCAN's_distance": {"ZBL": 13.1, "Kr–C": -3.0, "Molière": -1.8}, "of_the_methods_but_Hartree–Fock": {"spread_in_%_of_r²SCAN's_distance": 2.8, "against_ZBL": "all stop the atoms closer together"}}, {"energy_eV": 30, "distance_Å": {"r²SCAN": 1.547, "LDA": 1.522, "PBE0": 1.546, "ωB97M-V": 1.547, "Hartree–Fock": 1.592, "MP2": 1.532, "ZBL": 1.641, "Kr–C": 1.459, "Molière": 1.496}, "formulas'_errors_in_%_of_r²SCAN's_distance": {"ZBL": 6.1, "Kr–C": -5.7, "Molière": -3.3}, "of_the_methods_but_Hartree–Fock": {"spread_in_%_of_r²SCAN's_distance": 1.6, "against_ZBL": "all stop the atoms closer together"}}, {"energy_eV": 100, "distance_Å": {"r²SCAN": 1.27, "LDA": 1.26, "PBE0": 1.269, "ωB97M-V": 1.27, "Hartree–Fock": 1.284, "MP2": 1.268, "CCSD(T)": 1.271, "ZBL": 1.299, "Kr–C": 1.192, "Molière": 1.243}, "formulas'_errors_in_%_of_r²SCAN's_distance": {"ZBL": 2.3, "Kr–C": -6.1, "Molière": -2.1}, "of_the_methods_but_Hartree–Fock": {"spread_in_%_of_r²SCAN's_distance": 0.9, "against_ZBL": "all stop the atoms closer together"}}, {"energy_eV": 300, "distance_Å": {"r²SCAN": 1.009, "LDA": 1.005, "PBE0": 1.008, "ωB97M-V": 1.009, "Hartree–Fock": 1.014, "MP2": 1.009, "CCSD(T)": 1.01, "ZBL": 1.027, "Kr–C": 0.96, "Molière": 1.019}, "formulas'_errors_in_%_of_r²SCAN's_distance": {"ZBL": 1.8, "Kr–C": -4.9, "Molière": 1.0}, "of_the_methods_but_Hartree–Fock": {"spread_in_%_of_r²SCAN's_distance": 0.5, "against_ZBL": "all stop the atoms closer together"}}, {"energy_eV": 1000, "distance_Å": {"r²SCAN": 0.755, "LDA": 0.753, "PBE0": 0.755, "ωB97M-V": 0.755, "Hartree–Fock": 0.757, "ZBL": 0.769, "Kr–C": 0.725, "Molière": 0.784}, "formulas'_errors_in_%_of_r²SCAN's_distance": {"ZBL": 1.8, "Kr–C": -4.0, "Molière": 3.9}, "of_the_methods_but_Hartree–Fock": {"spread_in_%_of_r²SCAN's_distance": 0.2, "against_ZBL": "all stop the atoms closer together"}}, {"energy_eV": 3000, "distance_Å": {"r²SCAN": 0.553, "LDA": 0.553, "PBE0": 0.553, "ωB97M-V": 0.553, "Hartree–Fock": 0.554, "ZBL": 0.566, "Kr–C": 0.537, "Molière": 0.585}, "formulas'_errors_in_%_of_r²SCAN's_distance": {"ZBL": 2.3, "Kr–C": -3.0, "Molière": 5.7}, "of_the_methods_but_Hartree–Fock": {"spread_in_%_of_r²SCAN's_distance": 0.2, "against_ZBL": "all stop the atoms closer together"}}]}, "momentum_transfer_cross_section": {"about": "The classical scattering integral of 1 − cos θ over the impact area, at that energy in the centre-of-mass frame, by our own quadrature. A calculated curve counts only where it's positive, so the pair's attraction is left out. The nuclear stopping is the energy that the moving atom loses to one at rest, integrated over the impact area, and so is that area times half its loss in a head-on collision. It's for the elements' mean masses, and leaves out electronic stopping.", "values": [{"energy_eV": 100, "area_Å²": {"r²SCAN": 5.79, "LDA": 5.69, "PBE0": 5.78, "ωB97M-V": 5.79, "MP2": 5.75, "ZBL": 6.08, "Kr–C": 5.03, "Molière": 5.41}, "formulas'_errors_in_%_of_r²SCAN's_area": {"ZBL": 5.1, "Kr–C": -13.0, "Molière": -6.6}, "nuclear_stopping": {"Ru on Bi": {"energy_in_the_laboratory_eV": 148, "eV_Å²": {"r²SCAN": 377.0, "ZBL": 397.0}}, "Bi on Ru": {"energy_in_the_laboratory_eV": 307, "eV_Å²": {"r²SCAN": 780.0, "ZBL": 820.0}}}}, {"energy_eV": 300, "area_Å²": {"r²SCAN": 3.77, "LDA": 3.74, "PBE0": 3.76, "ωB97M-V": 3.77, "MP2": 3.77, "ZBL": 3.87, "Kr–C": 3.34, "Molière": 3.72}, "formulas'_errors_in_%_of_r²SCAN's_area": {"ZBL": 2.7, "Kr–C": -11.2, "Molière": -1.3}, "nuclear_stopping": {"Ru on Bi": {"energy_in_the_laboratory_eV": 445, "eV_Å²": {"r²SCAN": 737.0, "ZBL": 757.0}}, "Bi on Ru": {"energy_in_the_laboratory_eV": 920, "eV_Å²": {"r²SCAN": 1520.0, "ZBL": 1560.0}}}}, {"energy_eV": 1000, "area_Å²": {"r²SCAN": 2.15, "LDA": 2.14, "PBE0": 2.15, "ωB97M-V": 2.15, "ZBL": 2.23, "Kr–C": 1.97, "Molière": 2.28}, "formulas'_errors_in_%_of_r²SCAN's_area": {"ZBL": 3.3, "Kr–C": -8.4, "Molière": 6.0}, "nuclear_stopping": {"Ru on Bi": {"energy_in_the_laboratory_eV": 1484, "eV_Å²": {"r²SCAN": 1400.0, "ZBL": 1450.0}}, "Bi on Ru": {"energy_in_the_laboratory_eV": 3068, "eV_Å²": {"r²SCAN": 2900.0, "ZBL": 3000.0}}}}, {"energy_eV": 3000, "area_Å²": {"r²SCAN": 1.21, "LDA": 1.2, "PBE0": 1.21, "ωB97M-V": 1.21, "ZBL": 1.25, "Kr–C": 1.12, "Molière": 1.33}, "formulas'_errors_in_%_of_r²SCAN's_area": {"ZBL": 3.6, "Kr–C": -7.0, "Molière": 10.2}, "nuclear_stopping": {"Ru on Bi": {"energy_in_the_laboratory_eV": 4451, "eV_Å²": {"r²SCAN": 2360.0, "ZBL": 2450.0}}, "Bi on Ru": {"energy_in_the_laboratory_eV": 9203, "eV_Å²": {"r²SCAN": 4880.0, "ZBL": 5060.0}}}}]}, "electronic_states": {"about": "In r²SCAN. The screening is the energy as a share of the bare nuclei's repulsion. The spin is the excess of electrons with one spin over those with the other, or 2S. Where S² is well over S(S + 1), the determinant mixes several spin states, and its spin needn't be the true ground state's. Other methods' spins are given where their lowest configuration's differs. A dipole is positive if the second atom's end is. The next configuration's energy is over the lowest's, and is given only where one that was run lies within 1 eV. It has to differ in its numbers of σ, π, δ or φ electrons, or of doubly filled orbitals.", "values": [{"distance_Å": 0.4, "screening": 0.0623, "electrons": "43 σ, 52 π, 24 δ, 8 φ", "spin": 1, "S²": 0.76, "highest_filled_level_eV": -4.84, "dipole_D": -0.95, "starts_tried": 7}, {"distance_Å": 0.45, "screening": 0.049, "electrons": "43 σ, 52 π, 24 δ, 8 φ", "spin": 1, "S²": 0.75, "highest_filled_level_eV": -4.55, "dipole_D": -3.98, "next_configuration_eV": 0.1, "starts_tried": 20}, {"distance_Å": 0.5, "screening": 0.0392, "electrons": "44 σ, 52 π, 24 δ, 7 φ", "spin": 1, "S²": 0.75, "highest_filled_level_eV": -3.91, "dipole_D": -6.03, "spin_in_other_methods": {"Hartree–Fock": 3}, "starts_tried": 22}, {"distance_Å": 0.6, "screening": 0.0263, "electrons": "46 σ, 52 π, 24 δ, 5 φ", "spin": 1, "S²": 0.75, "highest_filled_level_eV": -4.15, "dipole_D": 3.21, "starts_tried": 21}, {"distance_Å": 0.7, "screening": 0.0178, "electrons": "46 σ, 53 π, 24 δ, 4 φ", "spin": 1, "S²": 0.77, "highest_filled_level_eV": -2.32, "dipole_D": 3.96, "next_configuration_eV": 0.62, "starts_tried": 16}, {"distance_Å": 0.8, "screening": 0.0121, "electrons": "46 σ, 53 π, 24 δ, 4 φ", "spin": 1, "S²": 0.76, "highest_filled_level_eV": -3.04, "dipole_D": 3.07, "starts_tried": 13}, {"distance_Å": 0.9, "screening": 0.00838, "electrons": "45 σ, 54 π, 24 δ, 4 φ", "spin": 3, "S²": 3.76, "highest_filled_level_eV": -4.2, "dipole_D": 1.41, "spin_in_other_methods": {"LDA": 1, "PBE0": 1, "ωB97M-V": 1, "Hartree–Fock": 1}, "next_configuration_eV": 0.1, "starts_tried": 12}, {"distance_Å": 1.0, "screening": 0.00593, "electrons": "45 σ, 54 π, 24 δ, 4 φ", "spin": 3, "S²": 3.76, "highest_filled_level_eV": -5.24, "dipole_D": 0.99, "starts_tried": 11}, {"distance_Å": 1.1, "screening": 0.00425, "electrons": "45 σ, 54 π, 24 δ, 4 φ", "spin": 3, "S²": 3.76, "highest_filled_level_eV": -5.41, "dipole_D": 0.98, "starts_tried": 11}, {"distance_Å": 1.2, "screening": 0.00305, "electrons": "45 σ, 54 π, 24 δ, 4 φ", "spin": 3, "S²": 3.76, "highest_filled_level_eV": -4.98, "dipole_D": 1.08, "next_configuration_eV": 0.91, "starts_tried": 38}, {"distance_Å": 1.3, "screening": 0.00218, "electrons": "45 σ, 54 π, 24 δ, 4 φ", "spin": 3, "S²": 3.76, "highest_filled_level_eV": -4.47, "dipole_D": 0.95, "spin_in_other_methods": {"LDA": 1, "MP2": 1, "CCSD(T)": 1}, "next_configuration_eV": 0.06, "starts_tried": 40}, {"distance_Å": 1.4, "screening": 0.00153, "electrons": "47 σ, 52 π, 24 δ, 4 φ", "spin": 1, "S²": 0.76, "highest_filled_level_eV": -3.88, "dipole_D": 1.5, "spin_in_other_methods": {"Hartree–Fock": 3}, "next_configuration_eV": 0.18, "starts_tried": 41}, {"distance_Å": 1.5, "screening": 0.00106, "electrons": "47 σ, 52 π, 24 δ, 4 φ", "spin": 1, "S²": 0.75, "highest_filled_level_eV": -4.14, "dipole_D": 1.07, "spin_in_other_methods": {"Hartree–Fock": 5}, "next_configuration_eV": 0.75, "starts_tried": 31}, {"distance_Å": 1.6, "screening": 0.000712, "electrons": "47 σ, 52 π, 24 δ, 4 φ", "spin": 1, "S²": 0.75, "highest_filled_level_eV": -4.31, "dipole_D": 0.42, "spin_in_other_methods": {"Hartree–Fock": 5}, "next_configuration_eV": 0.77, "starts_tried": 29}, {"distance_Å": 1.8, "screening": 0.000277, "electrons": "48 σ, 52 π, 23 δ, 4 φ", "spin": 1, "S²": 0.79, "highest_filled_level_eV": -4.42, "dipole_D": -0.01, "next_configuration_eV": 0.2, "starts_tried": 34}, {"distance_Å": 2.0, "screening": 5.25e-05, "electrons": "48 σ, 52 π, 23 δ, 4 φ", "spin": 1, "S²": 0.87, "highest_filled_level_eV": -4.33, "dipole_D": -0.1, "next_configuration_eV": 0.33, "starts_tried": 34}, {"distance_Å": 2.2, "screening": -4.7e-05, "electrons": "48 σ, 52 π, 23 δ, 4 φ", "spin": 1, "S²": 1.21, "highest_filled_level_eV": -4.28, "dipole_D": -0.26, "next_configuration_eV": 0.11, "starts_tried": 34}, {"distance_Å": 2.4, "screening": -8.54e-05, "electrons": "48 σ, 52 π, 23 δ, 4 φ", "spin": 1, "S²": 1.73, "highest_filled_level_eV": -4.29, "dipole_D": -0.54, "next_configuration_eV": 0.01, "starts_tried": 37}]}, "convergence_with_the_basis": [{"distance_Å": 0.6, "r²SCAN_eV": {"double_zeta": 2331.7, "triple_zeta": 2304.0, "quadruple_zeta": 2294.8}, "triple_over_quadruple_in_%": 0.4}, {"distance_Å": 1.0, "r²SCAN_eV": {"double_zeta": 318.3, "triple_zeta": 311.8, "quadruple_zeta": 310.0}, "triple_over_quadruple_in_%": 0.6}, {"distance_Å": 1.6, "r²SCAN_eV": {"double_zeta": 23.94, "triple_zeta": 23.39, "quadruple_zeta": 23.29}, "triple_over_quadruple_in_%": 0.4}, {"distance_Å": 2.0, "r²SCAN_eV": {"double_zeta": 1.451, "triple_zeta": 1.381, "quadruple_zeta": 1.35}, "triple_over_quadruple_in_%": 2.3}], "against_VASP": {"about": "How close VASP's PAW files can come. These are other runs than those above: r²SCAN without spin and with Fermi smearing of 0.3 eV, for the pair and its atoms, so that both codes treat spin and occupations alike. The values are free energies. VASP had its PBE-made files, a cubic box of 11 Å and the stated cutoff. Its error is against PySCF with all electrons, and includes those of its frozen cores, its overlapping spheres, its cutoff and its box, and that of PySCF's basis. The box's reached 3.5% in tests with Cs, at 3 eV. VASP's error is given as a percentage only where the all-electron repulsion is over 3 eV. A null is a run that didn't converge or finish, as VASP's may not where its spheres overlap far.", "values": [{"distance_Å": 1.1, "all_electrons_eV": 201.3, "VASP_eV": {"Ru and Bi at 400 eV": 31.33, "Ru_pv and Bi_d at 400 eV": 112.2, "Ru_sv_GW and Bi_sv_GW at 900 eV": 219.2}, "error_in_%": {"Ru and Bi at 400 eV": -84.4, "Ru_pv and Bi_d at 400 eV": -44.3, "Ru_sv_GW and Bi_sv_GW at 900 eV": 8.9}}, {"distance_Å": 1.2, "all_electrons_eV": 131.6, "VASP_eV": {"Ru and Bi at 400 eV": 23.2, "Ru_pv and Bi_d at 400 eV": 74.5, "Ru_sv_GW and Bi_sv_GW at 900 eV": 139.1}, "error_in_%": {"Ru and Bi at 400 eV": -82.4, "Ru_pv and Bi_d at 400 eV": -43.4, "Ru_sv_GW and Bi_sv_GW at 900 eV": 5.7}}, {"distance_Å": 1.3, "all_electrons_eV": 85.66, "VASP_eV": {"Ru and Bi at 400 eV": 17.78, "Ru_pv and Bi_d at 400 eV": 51.17, "Ru_sv_GW and Bi_sv_GW at 900 eV": 89.28}, "error_in_%": {"Ru and Bi at 400 eV": -79.2, "Ru_pv and Bi_d at 400 eV": -40.3, "Ru_sv_GW and Bi_sv_GW at 900 eV": 4.2}}, {"distance_Å": 1.4, "all_electrons_eV": 55.11, "VASP_eV": {"Ru and Bi at 400 eV": 13.86, "Ru_pv and Bi_d at 400 eV": 35.85, "Ru_sv_GW and Bi_sv_GW at 900 eV": 57.06}, "error_in_%": {"Ru and Bi at 400 eV": -74.8, "Ru_pv and Bi_d at 400 eV": -35.0, "Ru_sv_GW and Bi_sv_GW at 900 eV": 3.5}}, {"distance_Å": 1.5, "all_electrons_eV": 34.68, "VASP_eV": {"Ru and Bi at 400 eV": 10.7, "Ru_pv and Bi_d at 400 eV": 24.94, "Ru_sv_GW and Bi_sv_GW at 900 eV": 35.67}, "error_in_%": {"Ru and Bi at 400 eV": -69.2, "Ru_pv and Bi_d at 400 eV": -28.1, "Ru_sv_GW and Bi_sv_GW at 900 eV": 2.8}}, {"distance_Å": 1.6, "all_electrons_eV": 20.98, "VASP_eV": {"Ru and Bi at 400 eV": 7.731, "Ru_pv and Bi_d at 400 eV": 16.6, "Ru_sv_GW and Bi_sv_GW at 900 eV": 21.41}, "error_in_%": {"Ru and Bi at 400 eV": -63.2, "Ru_pv and Bi_d at 400 eV": -20.9, "Ru_sv_GW and Bi_sv_GW at 900 eV": 2.0}}, {"distance_Å": 1.8, "all_electrons_eV": 5.638, "VASP_eV": {"Ru and Bi at 400 eV": 2.014, "Ru_pv and Bi_d at 400 eV": 5.143, "Ru_sv_GW and Bi_sv_GW at 900 eV": 5.728}, "error_in_%": {"Ru and Bi at 400 eV": -64.3, "Ru_pv and Bi_d at 400 eV": -8.8, "Ru_sv_GW and Bi_sv_GW at 900 eV": 1.6}}, {"distance_Å": 2.0, "all_electrons_eV": -0.906, "VASP_eV": {"Ru and Bi at 400 eV": -1.815, "Ru_pv and Bi_d at 400 eV": -0.878, "Ru_sv_GW and Bi_sv_GW at 900 eV": -0.882}}, {"distance_Å": 2.2, "all_electrons_eV": -3.324, "VASP_eV": {"Ru and Bi at 400 eV": -3.53, "Ru_pv and Bi_d at 400 eV": -3.3, "Ru_sv_GW and Bi_sv_GW at 900 eV": -3.316}}, {"distance_Å": 2.4, "all_electrons_eV": -3.887, "VASP_eV": {"Ru and Bi at 400 eV": -3.938, "Ru_pv and Bi_d at 400 eV": -3.878, "Ru_sv_GW and Bi_sv_GW at 900 eV": -3.881}}]}, "notes_on_the_results": {"doubts": ["CCSD(T) gave no result at 1.6 Å, as it or its Hartree–Fock run didn't converge, or its frozen orbitals had no gap above them in the smaller basis.", "CCSD(T) isn't given at 1.5 Å, where its two bases seem to have ended in unlike determinants.", "At 1.3 Å a coupled-cluster amplitude is over 0.25, so one determinant describes the pair poorly, and MP2 and CCSD(T) are less sure there.", "At 2.2 Å MP2 is over 1.5 eV and over 10% from CCSD(T), so its second order isn't enough there."]}, "run_times": ["a free atom's levels in PySCF, in r²SCAN and then Hartree–Fock, to choose its frozen core, 2 runs (1 atoms): 11 to 31 s each on 16 vCPUs (AMD EPYC, Intel Xeon).", "all-electron runs of a free atom in PySCF: a search of its configurations in r²SCAN, and then LDA, PBE0, ωB97M-V, Hartree–Fock, MP2 and CCSD(T), 2 runs (1 atoms): 89 to 635 s each on 16 vCPUs (AMD EPYC).", "all-electron runs of the pair at each distance in PySCF: a search of its configurations in r²SCAN, and then LDA, PBE0, ωB97M-V, Hartree–Fock, MP2 and CCSD(T) (2 atoms): 10,679 s on 32 vCPUs (AMD EPYC).", "a search of the pair's configurations, in all-electron Hartree–Fock in PySCF (2 atoms): 8,759 s on 32 vCPUs (Intel Xeon).", "all-electron runs of a free atom in PySCF, from each high-spin filling of its s and d orbitals: r²SCAN, LDA, PBE0, ωB97M-V, Hartree–Fock, MP2 and CCSD(T) (1 atoms): 484 s on 16 vCPUs (AMD EPYC).", "all-electron r²SCAN single points without spin in PySCF, of the pair and its atoms (2 atoms): 542 s on 16 vCPUs (AMD EPYC)."]}